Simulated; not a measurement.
{"formula": "BeI2", "space_group": "I4_1/acd", "property": "relaxed structure and ground state", "method": {"name": "LAK", "program": "VASP 6.6.1", "in_general": "The crystal is relaxed with density functional theory in VASP, a plane-wave PAW code, using LAK, a meta-GGA functional, with spin. DFT starts from a learned potential's guess (PET-MAD or PET-OMat) where that lies near the starting structure, and from the starting structure too where the guess goes far. A few collinear magnetic orders are tried wherever a moment survives, and the relaxation keeps the starting symmetry unless such an order lowers it. All this is at 0 K, for perfectly ordered crystals, without zero-point energy, spin–orbit coupling, a Hubbard U or long-range dispersion forces. VASP gives the energies, forces and stresses, and our own optimiser moves the atoms and the cell, with the stress corrected for the finite cutoff.", "caveats": ["Spin–orbit coupling, which is left out, may narrow this gap. In our tests on 207 iodides, pooled over methods from PBE and r²SCAN to hybrids and G₀W₀, it took 0.2 eV off the gap in the median, and up to 0.5."]}, "values": {"volume_Å3_per_atom": 35.17, "density_g_per_cm3": 4.14, "formation_energy_eV_per_atom": -0.581, "band_gap_eV": 4.65, "least_direct_gap_eV": 4.65, "magnetic_order": "none"}, "structure": {"origin_choice": 2, "cell": {"a": 12.536, "c": 21.485}, "sites": [["Be", "32g", 0.0912, 0.1257, 0.3114], ["I", "16d", 0, 0.25, 0.008], ["I", "16e", 0.1981, 0, 0.25], ["I", "32g", 0.0318, 0.0247, 0.8758]], "relaxed_in": "LAK", "starting_structure": "a measured one from the Crystallography Open Database", "before_relaxation": {"space_group": "I4_1/acd", "origin_choice": 2, "cell": {"a": 12.19, "c": 21.325}, "sites": [["Be", "32g", 0.094, 0.127, 0.3118], ["I", "16d", 0, 0.25, 0.0073], ["I", "16e", 0.2057, 0, 0.25], ["I", "32g", 0.0277, 0.0202, 0.8757]]}}, "measured": ["Measured at an unlisted temperature: a = 12.190 Å and c = 21.325 Å (Zhurnal Neorganicheskoi Khimii 45, 1619, 2000; COD 1526855). The relaxed volume is 6.5% larger. In the measured cell, the relaxed fractional coordinates put every atom within 0.10 Å of its measured place."], "notes_on_the_results": {"notes": ["Relaxed BeI₂: space group I4_1/acd, 48 atoms in the primitive cell, 35.17 Å³ per atom, 4.14 g/cm³", "Neighbours: Be has 4 I (1 at 2.43, 1 at 2.44 and 2 at 2.45 Å) [BeI₄ tetrahedron, angles 103 to 113°]. I1 has 2 Be at 2.44 Å (105° apart). I2 has 2 Be at 2.45 Å (114° apart). I3 has 2 Be at 2.43 and 2.45 Å (105° apart). The shortest Be–Be distance is 3.86 Å.", "Formation energy: −0.581 eV per atom, from hcp Be (space group P6_3/mmc) and solid I₂ (space group Cmce).", "Magnetism: no moments survive from a start with parallel spins.", "Band gap (LAK): 4.65 eV, direct, at a point near k = (0, 0, 0.29). Spin–orbit coupling, which is left out, may narrow this gap. In our tests on 207 iodides, pooled over methods from PBE and r²SCAN to hybrids and G₀W₀, it took 0.2 eV off the gap in the median, and up to 0.5. Here k is in the reciprocal axes of the conventional cell."]}, "run_times": {"this_calculation": ["The learned potential PET-MAD, first guess at the structure, which DFT may not use (48 atoms): 15 s on 4 vCPUs (AMD EPYC).", "VASP, LAK single point (48 atoms, 9 k-points, spin-polarised, light settings): 8.8 min on 16 vCPUs (Intel Xeon).", "The learned potential PET-OMat, finite-difference Hessian to precondition DFT's relaxation, 3 runs (48 atoms): 9 to 15 s each on 4 vCPUs (AMD EPYC), summing to 37 s.", "VASP, LAK relaxation, 3 runs (48 atoms, 3 steps): from 12 min (4 k-points) to 19 min (16 k-points) on 16 vCPUs, summing to 44 min.", "VASP, LAK single point with band energies (48 atoms, 2×2×2 k-mesh, bands at 26 k-points): 97 min on 16 vCPUs (AMD EPYC).", "Together these used 40 vCPU-hours."]}}